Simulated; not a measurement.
{"formula": "Sr5Te4S", "space_group": "I4/mmm", "property": "Bader charges", "method": {"name": "r²SCAN+rVV10, with Bader's analysis of the density", "program": "our DFT code", "known_error": "In our tests on over 100 crystals, our DFT code's and VASP's mean charges of an element differed by 0.01 e in the median, and by about 0.3 e at most, in perchlorates, where our DFT code's match a calculation with all the electrons."}, "notes": ["Sites are numbered by element in the order of the structure's list, and are given only where an element's atoms differ by 0.05 e or more.", "A Bader charge is not an oxidation state: in a salt it's usually smaller, and in an alloy it also counts how the atoms share the space.", "Our own script averages the atoms' charges, and gives any maximum of the density on a bond between two like atoms of a non-metal or metalloid to those atoms.", "The values leave out spin–orbit coupling.", "The remaining notes are on the crystal's structure and ground state.", "The gap in r²SCAN+rVV10 is typically 20 to 30% too narrow, by our tests.", "With spin–orbit coupling a gap in r²SCAN+rVV10 is usually too narrow, so it needn't be nearer the real one than the gap without."], "structure": {"cell": {"a": 4.643, "c": 32.65}, "sites": [["Sr", "2a", 0, 0, 0], ["Sr", "4e", 0, 0, 0.2001], ["Sr", "4e", 0, 0, 0.407], ["Te", "4e", 0, 0, 0.0985], ["Te", "4e", 0, 0, 0.3025], ["S", "2b", 0, 0, 0.5]], "relaxed_in": "r²SCAN+rVV10", "starting_structure": "a calculated one from the Alexandria database"}, "values": {"mean_charges_e": {"Sr": 1.49, "Te": -1.47, "S": -1.56}, "charges_of_unlike_sites_e": {"Sr1": 1.53, "Sr2": 1.47, "Sr3": 1.49}, "mean_basin_volumes_Å3": {"Sr": 20.4, "Te": 51.8, "S": 42.6}}, "ground_state": {"method": "r²SCAN+rVV10", "program": "our DFT code", "energy_above_hull_meV_per_atom": 44, "magnetic_order": "none"}, "run_times": {"this_property": ["Our DFT code, r²SCAN+rVV10 single point with Bader charges (10 atoms, 128 k-points): 40 s on 4 vCPUs (AMD EPYC)."]}}